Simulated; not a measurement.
{"film": "amorphous In–Zn oxide (In:Zn = 1:5)", "defect": "an oxygen vacancy", "method": "Plane-wave PAW DFT in VASP 6.6.1, with the potentials In_d, Ga_d_GW, Zn, O and H, at 450 eV, in a periodic amorphous cell of about 72 metal atoms, made self-consistent at the one k-point (¼, ¼, ¼). Each run begins with a rough one in PBEsol, which in a charged cell gives a BRMIX warning, as it starts from neutral atoms. Every run is a single point at a structure that r²SCAN relaxed in our DFT code, in a cell that a learned potential had quenched. A defect's structure is a minimum from a search about one site. It needn't be the lowest there, nor its charge the stable one. The cell has one defect for about 100 O, and a uniform background cancels any charge. Its O are matched to the perfect film's by the least movement, which also names any vacant site, and a distance from the defect is from the nearest of that site and its H. The O K edge is the absorption of X-rays by one O's 1s electron, in the dipole approximation, as the mean of three polarisations. The cell is made self-consistent, without spin, with a whole 1s electron or half of one taken from that O and from the cell, in the meta-GGA r²SCAN or LAK. With that density held, the empty levels are found at four special k-points. A line's energy is its level, plus the cost in total energy of the whole hole in the same functional, plus one constant for each method, which puts crystalline ZnO's highest peak at 537.6 eV, the median of seven published spectra, which span 1.1 eV. Lines are Gaussians, 1 eV wide at half height, and there are no vibrations or excitations of a second electron. Everything is for 528 to 548 eV. The edge is where the cross-section first reaches 0.25 Mb, the mean energy is weighted by it, and a peak is a maximum that stands out by 3% of the highest. An initial-state shift is the depth of r²SCAN's 1s level with no hole, less the mean in the perfect cell. For that, the levels of the half of the atoms that lie furthest from the defect are aligned with the perfect cell's. The O is the hydroxyl's, or at a vacancy the one within 4 Å whose level the vacancy changes most, up or down. It's compared with the O at the same site of the perfect film. A film's spectrum would be the mean over all its O. The initial-state shifts aren't corrected for the charged defect's periodic images or background. In, Ga and Zn count as bonded to O within 2.65, 2.35 and 2.5 Å, and to H within 2.45, 2.2 and 2.25, and H to O within 1.3.", "film's_making": "The film is modelled by 6 cubic, periodic and stoichiometric cells of 150 atoms, with no surface and no hydrogen of their own. A learned potential cooled each from a melt, at 30 K/ps from 1,900 to 700 K, at no pressure. Most compositions were cooled more slowly, but those like this one then tend to crystallise. 2 more of this film's cells were dropped for beginning to crystallise. r²SCAN relaxed the cells to zero pressure, though a cube keeps a shear stress of about 1 GPa, and aged them: it put a vacancy (neutral, and +2) or a proton at each O, or a hydride beside each metal atom, relaxed, undid that and relaxed again, and kept any form that was over 0.04 eV lower with no O–O or metal–metal bond. A wider search can still find lower ones. A sputtered or ALD film isn't made so, and its structure may differ.", "known_errors": "At three sites in r²SCAN with a whole hole, a 3×3×3 mesh in place of the four k-points changed the cross-section by 1% on average, and moved the edge and peaks by at most 0.1 eV, though a faint peak can come or go. No larger cell was tried, and no second code has repeated a spectrum.", "lab_check": "Six measured peaks of crystalline β-Ga₂O₃, In₂O₃ and Mg(OH)₂ were compared with our nearest ones. On the scale that we had fixed beforehand, from the highest peaks of ZnO and MgO, r²SCAN's with a whole hole were 1.0 eV off on average, or 30% of the peaks' spacing, which misses our bar of 15%. That matched different peaks of MgO, so after seeing the spectra we set the scale here on ZnO alone. On it the miss is 0.5 eV (15%) with a whole hole in either functional, which is no fresh test. Half a hole does as well on the oxides, but gives no separate first peak in the hydroxide. The heights weren't checked, and we found no measured spectrum of a film like these or of a defect.", "series": "O K edges: oxygen vacancies in amorphous In–Zn oxide (In:Zn = 1:5)", "cell": {"name": "cell 4, site 79", "atoms_with_no_defect": "In12 Zn60 O78", "side_Å": 12.29, "film's_density_g/cm³": 5.92}, "charge": "+2", "metals_about_the_vacant_site_in_the_perfect_film": "InZn3", "atoms_within_4_Å_of_the_defect_or_described_below,_by_their_numbers_in_this_cell,_xyz_in_Å": "the vacant site: 0.00 0.00 0.00; Zn 60: 1.96 -1.14 -0.70; Zn 61: -1.97 -0.98 -1.25; O 108: 1.75 -1.24 1.37; O 90: 1.61 0.08 -2.15; Zn 16: -1.30 -1.60 1.82; O 115: -2.22 0.84 -1.57; O 109: -2.73 -1.24 0.46; Zn 36: -2.15 2.17 -0.05; In 4: 1.14 2.61 1.26; O 104: -0.94 2.66 1.47; O 117: -1.60 0.03 2.82; O 84: -0.64 -3.14 0.96; O 105: -1.01 -2.17 -2.36; Zn 48: 0.26 -0.90 -3.28; O 129: 1.31 3.00 -0.95; O 86: 1.56 -3.07 -0.88; Zn 25: -0.45 -3.44 -0.94; Zn 43: 1.69 -0.44 3.14; O 72: 1.14 1.52 3.06; Zn 42: 1.35 -3.21 1.14; Zn 27: -1.25 1.85 -2.92; Zn 30: -3.33 0.19 1.70", "about_this_form": ["The film doesn't go back once this defect is undone, so its changes include a lasting rearrangement."], "O": "atom 109", "is": "the most changed O within 4 Å", "neighbours_(and_how_many_O_each_metal_has)": "Zn at 1.89 Å (3 O), Zn at 1.94 Å (4 O), Zn at 1.98 Å (4 O), Zn at 2.00 Å (4 O)", "from_the_defect_Å": 3.04, "in_the_perfect_film": "Zn at 1.91 Å (4 O), Zn at 1.94 Å (4 O), Zn at 1.95 Å (4 O), Zn at 2.11 Å (4 O)", "moved_from_there_Å": 0.16, "initial-state_shift_in_r²SCAN_eV": 0.34, "of_which_the_change_from_the_perfect_film_eV": 0.54, "absorption_in_the_perfect_film": {"cross-section_in_Mb_at_every_0.5_eV_from_528_eV": {"r²SCAN, whole hole": "0.00 0.00 0.00 0.00 0.00 0.01 0.05 0.13 0.25 0.33 0.43 0.60 0.75 0.78 0.89 0.97 0.93 0.97 1.08 1.13 0.99 0.79 0.64 0.59 0.58 0.55 0.52 0.50 0.46 0.40 0.35 0.32 0.32 0.32 0.31 0.30 0.30 0.29 0.29 0.31 0.29", "r²SCAN, half a hole": "0.00 0.00 0.00 0.00 0.02 0.05 0.11 0.19 0.25 0.31 0.42 0.55 0.62 0.72 0.83 0.86 0.88 1.00 1.28 1.42 1.24 1.00 0.88 0.82 0.77 0.76 0.73 0.67 0.59 0.51 0.46 0.43 0.41 0.40 0.38 0.37 0.34 0.34 0.36 0.33 0.29", "LAK, whole hole": "0.00 0.00 0.00 0.00 0.00 0.01 0.06 0.15 0.26 0.34 0.46 0.63 0.73 0.74 0.86 0.93 0.91 0.95 1.05 1.10 0.95 0.76 0.62 0.56 0.55 0.52 0.49 0.48 0.44 0.38 0.33 0.31 0.30 0.31 0.30 0.29 0.30 0.28 0.29 0.30 0.28"}, "peaks_in_eV_(and_Mb)": {"r²SCAN, whole hole": "535.5 (0.97), 537.4 (1.14)", "r²SCAN, half a hole": "537.4 (1.43)", "LAK, whole hole": "537.4 (1.10)"}, "edge_eV": {"r²SCAN, whole hole": 532.02, "r²SCAN, half a hole": 531.96, "LAK, whole hole": 531.93}, "mean_energy_eV": {"r²SCAN, whole hole": 538.55, "r²SCAN, half a hole": 538.86, "LAK, whole hole": 538.49}}, "absorption_with_the_defect": {"cross-section_in_Mb_at_every_0.5_eV_from_528_eV": {"r²SCAN, whole hole": "0.00 0.00 0.00 0.00 0.00 0.01 0.04 0.12 0.28 0.45 0.57 0.67 0.69 0.67 0.68 0.75 0.83 0.91 1.01 1.07 1.06 0.92 0.74 0.61 0.55 0.53 0.52 0.49 0.44 0.44 0.45 0.44 0.40 0.38 0.36 0.34 0.34 0.34 0.31 0.27 0.27", "r²SCAN, half a hole": "0.00 0.00 0.00 0.00 0.01 0.03 0.09 0.19 0.33 0.45 0.56 0.64 0.62 0.60 0.67 0.73 0.81 0.92 1.08 1.26 1.30 1.14 0.94 0.79 0.72 0.71 0.71 0.62 0.58 0.59 0.59 0.55 0.51 0.47 0.43 0.43 0.43 0.39 0.33 0.31 0.31", "LAK, whole hole": "0.00 0.00 0.00 0.00 0.00 0.02 0.07 0.16 0.33 0.49 0.59 0.64 0.62 0.61 0.65 0.74 0.82 0.91 0.98 1.04 1.02 0.87 0.71 0.58 0.52 0.50 0.50 0.46 0.42 0.42 0.44 0.43 0.39 0.37 0.35 0.33 0.33 0.33 0.30 0.27 0.26"}, "peaks_in_eV_(and_Mb)": {"r²SCAN, whole hole": "533.9 (0.69), 537.7 (1.07)", "r²SCAN, half a hole": "533.6 (0.65), 537.8 (1.31)", "LAK, whole hole": "533.6 (0.64), 537.7 (1.05)"}, "edge_eV": {"r²SCAN, whole hole": 531.93, "r²SCAN, half a hole": 531.71, "LAK, whole hole": 531.79}, "mean_energy_eV": {"r²SCAN, whole hole": 538.74, "r²SCAN, half a hole": 539.04, "LAK, whole hole": 538.67}}, "change_from_the_perfect_film_eV": {"edge": {"r²SCAN, whole hole": -0.1, "r²SCAN, half a hole": -0.24, "LAK, whole hole": -0.15}, "mean energy": {"r²SCAN, whole hole": 0.19, "r²SCAN, half a hole": 0.17, "LAK, whole hole": 0.18}}, "run_times": ["r²SCAN ground state, with core levels and field gradients, in VASP, 2 runs (149 to 150 atoms): 481 to 573 s each on 16 vCPUs (AMD EPYC).", "r²SCAN single point with a core hole, and its absorption at that density, in VASP, 2 runs (149 to 150 atoms): 1,128 to 1,607 s each on 16 vCPUs (AMD EPYC).", "r²SCAN single point with half a core hole, and its absorption at that density, in VASP, 2 runs (149 to 150 atoms): 1,195 to 1,645 s each on 16 vCPUs (AMD EPYC, Intel Xeon).", "LAK single point with a core hole, and its absorption at that density, in VASP, 2 runs (149 to 150 atoms): 1,069 to 1,293 s each on 16 vCPUs (Intel Xeon).", "LAK ground state, with core levels and field gradients, in VASP, 2 runs (149 to 150 atoms): 509 to 732 s each on 16 vCPUs (AMD EPYC)."]}